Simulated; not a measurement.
{"formula": "Zr2Co4Ga3", "space_group": "Cmce", "property": "relaxed structure and formation energy", "method": {"name": "r²SCAN", "program": "dft", "known_error": "On magnetic metals in our tests, it missed measured formation enthalpies by 0.08 eV per atom and volumes by 2% on average. Its competing phases and elements may have used any of our builds. Put on one zero, their energies agreed within 0.13 meV per atom in nine of ten, but about one magnetic run in fifty ended in another state."}, "notes": ["A learned potential took the relaxation's first steps, and DFT finished it. No distortion of lower symmetry was looked for, except any that an order of spins or orbitals brings, so the crystal may be unstable against one.", "The hull is built from a list of measured and predicted phases of these elements, in the same method. Most of those were relaxed by a learned potential and then loosely by DFT, which in a few left the potential's cell as it was.", "In our tests the cohesive energies of 22 transition metals missed by 0.4 eV per atom on average, and a compound carries its elements' errors in proportion.", "The states at the Fermi level are averaged over about 0.1 eV.", "A label such as Co1 counts that element's sites, in the structure's order.", "The formation energy is relative to ω-Zr (lower in r²SCAN than its usual form), ferromagnetic fcc Co (lower in r²SCAN than its usual form) and α-Ga.", "Our list of phases has no other structure of this formula, so none was compared.", "r²SCAN puts the magnetic metals Cr, Fe and Co too low in energy beside many of their compounds, so one that has been made can seem unstable, most of all where that element is among its competing phases. In our tests, the formation energies of CoSb, Co₂P, Zr₂Co, HfCo₂, FeGe, FeSi and Cr₃Si lay about 0.1 to 0.2 eV per atom above measured ones, but those of Pt's alloys with Cr or Fe (CrPt₃, FePt, FePt₃ and Fe₃Pt) lay about as far below.", "r²SCAN can give a metal moments that are too large, or that the real one lacks, and can choose the wrong order."], "structure": {"cell": {"a": 5.016, "b": 14.369, "c": 7.115}, "sites": [["Zr", "8f", 0, 0.1045, 0.4147], ["Co", "8e", 0.25, 0.4298, 0.25], ["Co", "8f", 0, 0.1751, 0.0101], ["Ga", "4a", 0, 0, 0], ["Ga", "8e", 0.25, 0.2631, 0.25]], "relaxed_in": "r²SCAN", "before_relaxation": {"source": "a calculated one from the Alexandria database", "space_group": "Cmce", "cell": {"a": 5.16, "b": 14.509, "c": 6.904}, "sites": [["Zr", "8f", 0, 0.1029, 0.4121], ["Co", "8e", 0.25, 0.4306, 0.25], ["Co", "8f", 0, 0.1707, 0.0145], ["Ga", "4a", 0, 0, 0], ["Ga", "8e", 0.25, 0.2643, 0.25]]}}, "values": {"formation_energy_eV_per_atom": -0.316, "energy_above_hull_meV_per_atom": 109, "cohesive_energy_eV_per_atom": 4.63, "band_gap_eV": 0.0, "states_at_fermi_level_per_eV_per_atom": 0.62, "unenhanced_sommerfeld_coefficient_mJ_per_K2_per_mol_of_atoms": 1.47, "density_g_per_cm3": 8.13, "volume_Å3_per_atom": 14.25, "magnetic_order": "antiferromagnetic", "kind_of_order_is_decided_in_this_method": true, "net_moment_μB_per_formula_unit": 0.0, "dimensions_of_bonding": 3, "is_polar": false, "nearest_neighbours_Å": {"Co–Ga": 2.4, "Zr–Co": 2.74}, "neighbours": {"Zr": "8 Co at 2.74 to 3.24 Å, 7 Ga at 2.85 to 3.31 Å and 3 Zr (1 at 3.24 and 2 at 3.43 Å)", "Co1": "3 Ga at 2.40 Å, 4 Co (2 at 2.51 and 2 at 2.70 Å) and 4 Zr (2 at 2.74 and 2 at 3.04 Å)", "Co2": "5 Ga (2 at 2.40, 2 at 2.47 and 1 at 2.52 Å), 2 Co at 2.70 Å and 4 Zr (2 at 2.76, 1 at 3.05 and 1 at 3.24 Å)", "Ga1": "6 Co (4 at 2.40 and 2 at 2.52 Å) and 6 Zr (4 at 2.99 and 2 at 3.31 Å) [icosahedron]", "Ga2": "5 Co (3 at 2.40 and 2 at 2.47 Å), 2 Ga at 2.51 Å and 2 Zr at 2.85 Å"}, "lowest_mixture_of_other_formulas": [{"formula": "Co2ZrGa", "space_group": "Fm-3m", "share_of_atoms": 0.642, "formation_energy_eV_per_atom": -0.434, "structure_is_from": "the Materials Project"}, {"formula": "ZrCoGa2", "space_group": "I4mm", "share_of_atoms": 0.198, "formation_energy_eV_per_atom": -0.514, "structure_is_from": "the Materials Project"}, {"formula": "ZrCo6Ga6", "space_group": "Immm", "share_of_atoms": 0.161, "formation_energy_eV_per_atom": -0.286, "structure_is_from": "Alexandria"}], "energy_above_that_mixture_meV_per_atom": 109}, "run_times": {"relaxation_and_ground_state": ["The learned potential PET-OMat, first guess at the structure, which DFT may not use (18 atoms): 9 s on 4 vCPUs (AMD EPYC).", "r²SCAN single point, 3 runs (18 atoms): from 52 s (200 k-points, light settings) to 84 s (48 k-points, spin-polarised) on 4 vCPUs (Intel Xeon), summing to 3.4 min.", "r²SCAN single point, 16 runs (spin-polarised): from 20 s (18 atoms, 192 k-points, light settings) to 3.6 min (36 atoms, 96 k-points, light settings) on 16 vCPUs (Intel Xeon), summing to 19 min.", "r²SCAN relaxation, 5 runs (spin-polarised): from 36 s (18 atoms, 160 k-points, 6 steps) to 6.2 min (36 atoms, 80 k-points, 7 steps) on 16 vCPUs (Intel Xeon), summing to 15 min.", "r²SCAN single point, 3 runs (spin-polarised, light settings): from 2.3 min (36 atoms, 96 k-points) to 7.7 min (18 atoms, 200 k-points) on 16 vCPUs (Intel Xeon), summing to 14 min.", "r²SCAN single point with band energies (18 atoms, 360 k-points, bands at 190 k-points, spin-polarised): 2.5 min on 16 vCPUs (Intel Xeon).", "Together these used 14 vCPU-hours."]}}